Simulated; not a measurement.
{"formula": "KCrP2S7", "space_group": "C2", "property": "lattice thermal conductivity", "of": {"temperature_K": 300}, "method": {"name": "the phonons' Boltzmann equation with three-phonon, four-phonon and isotope scattering but none by spins, and wave-like tunnelling between branches, on forces from r²SCAN", "program": "The DFT code, phono3py 4.13 and FourPhonon 1.3, with our own scripts for the force constants", "known_error": "In our test of r²SCAN near 300 K on 7 crystals with such strongly damped phonons, it was typically a factor of 1.4 from the measured value, and mostly too low. None of those was a metal or a magnet, or held hydrogen."}, "notes": ["The conductivity is a mean over directions, for the perfect lattice as it is at 0 K, whether or not that survives to this temperature.", "The force constants were fitted to the forces in 70 randomly displaced supercells, with Born charges found by perturbation theory with PBEsol+U, on the crystal as relaxed in that, with a U of 2.8 eV on Cr.", "The forces are those of the antiferromagnetic state that was calculated, at 0 K. Heat that the spins carry is left out, and so is their scattering of phonons. That scattering would lower the lattice's part, above all where the spins are disordered. In our test at 300 K, MnF₂, MnO and MnTe, and NiO and Fe₂O₃ with a U, came out at 0.7 to 1.4 times their measured conductivities, but Cr₂O₃ at 3.4 times.", "The strongest bonds set the cubic forces' share, which says little of a loosely held atom.", "The carriers' medians are weighted by the heat that each mode carries, and that of the free path needn't be the product of the other two. These medians follow whichever modes still carry the heat, so more scattering can raise them.", "The carriers' speed along a direction is only its part that way, and the figures that name no direction are of the mean.", "Branches are counted from the lowest at each wavevector.", "The phonons' mesh has 882 wavevectors, and a listed mode's share of the heat is that of all its equivalent wavevectors together. The modes nearest Γ also stand for the longer waves that the mesh misses, so their shares, and those of the lowest frequencies, depend on the mesh. The four-phonon rates are sampled at random, so the lifetime and share of a mode that is scattered mostly that way can be far off.", "Tunnelling between branches is in the conductivity, and is left out of the shares of the heat and of the medians.", "An element's sites are numbered in the order in which the structure lists them.", "The heat capacity and the diffusivity too are the vibrations' alone.", "Wavevectors q are in the reciprocal axes of the conventional cell.", "The remaining notes are on the crystal's structure and ground state.", "r²SCAN can choose the wrong magnetic order, or give one to a crystal that really has none."], "caution": "Some of these results are doubtful; see the notes after them.", "structure": {"cell": {"a": 8.581, "b": 9.698, "c": 6.406, "beta": 97.12}, "sites": [["K", "2a", 0, 0, 0], ["Cr", "2b", 0, 0.3949, 0.5], ["P", "4c", 0.2028, 0.7406, 0.5777], ["S", "2b", 0, 0.8685, 0.5], ["S", "4c", 0.1476, 0.5666, 0.7236], ["S", "4c", 0.1629, 0.3664, 0.2215], ["S", "4c", 0.1794, 0.2249, 0.6754]], "relaxed_in": "r²SCAN", "starting_structure": "a measured one from the Crystallography Open Database"}, "values": {"conductivity_W_per_m_K": 0.74, "conductivity_by_axis_W_per_m_K": {"a": 1.3, "b": 0.67, "c": 0.29}, "principal_conductivities_W_per_m_K": [0.27, 0.67, 1.3], "isotopically_pure_conductivity_W_per_m_K": 0.74, "conductivity_in_100_nm_grains_W_per_m_K": 0.7, "conductivity_by_axis_within_one_100_nm_grain_W_per_m_K": {"a": 1.2, "b": 0.64, "c": 0.26}, "frequency_below_which_heat_is_carried_in_100_nm_grains_cm-1": {"50%": 67, "90%": 262}, "percent_of_heat_by_the_lowest_three_branches_in_100_nm_grains": 40, "lattice_thermal_diffusivity_mm2_per_s": 0.5, "isochoric_heat_capacity_MJ_per_m3_K": 1.47, "heat_carriers": {"median_free_path_nm": 2.3, "median_speed_km_per_s": 1.6, "median_lifetime_ps": 1.6, "percent_of_heat_capacity_that_carries_half_the_heat": 5.1}, "heat_carriers_along_the_best_direction": {"median_speed_km_per_s": 1.3, "median_lifetime_ps": 1.6, "percent_of_heat_capacity_that_carries_half_the_heat": 4.5}, "heat_carriers_along_the_worst_direction": {"median_speed_km_per_s": 1.2, "median_lifetime_ps": 3.1, "percent_of_heat_capacity_that_carries_half_the_heat": 0.38}, "frequency_below_which_heat_is_carried_cm-1": {"50%": 62, "90%": 260}, "percent_of_heat_by_frequency_cm-1": {"0 to 50": 43, "50 to 100": 17, "100 to 150": 10, "150 to 200": 5, "200 to 250": 11, "250 to 300": 9, "over 300": 4}, "percent_of_heat_by_branch": {"1": 13, "2": 19, "3": 11, "4": 8, "5": 5, "6": 2, "7 to 33": 42}, "modes_that_carry_the_most_heat": [{"branch": 2, "at": "q = (1/7, 0, 0)", "equivalent_wavevectors": 2, "frequency_cm-1": 17, "speed_km_per_s": 2.9, "lifetime_ps": 23, "percent_of_heat": 2.4}, {"branch": 4, "at": "q = (1/7, 1/7, 0)", "equivalent_wavevectors": 4, "frequency_cm-1": 38, "speed_km_per_s": 4.2, "lifetime_ps": 4.2, "percent_of_heat": 1.5}, {"branch": 3, "at": "q = (0, 0, 1/9)", "equivalent_wavevectors": 2, "frequency_cm-1": 18, "speed_km_per_s": 2.9, "lifetime_ps": 13, "percent_of_heat": 1.4}, {"branch": 2, "at": "q = (1/7, 1/7, 0)", "equivalent_wavevectors": 4, "frequency_cm-1": 22, "speed_km_per_s": 2.6, "lifetime_ps": 9.8, "percent_of_heat": 1.3}, {"branch": 2, "at": "q = (1/7, 1/7, −1/9)", "equivalent_wavevectors": 4, "frequency_cm-1": 23, "speed_km_per_s": 2.6, "lifetime_ps": 8.7, "percent_of_heat": 1.1}, {"branch": 2, "at": "q = (0, 1/7, 0)", "equivalent_wavevectors": 2, "frequency_cm-1": 15, "speed_km_per_s": 2.6, "lifetime_ps": 15, "percent_of_heat": 1.1}, {"branch": 2, "at": "q = (0, 1/7, 1/9)", "equivalent_wavevectors": 4, "frequency_cm-1": 18, "speed_km_per_s": 2.1, "lifetime_ps": 11, "percent_of_heat": 1.1}, {"branch": 3, "at": "q = (0, 1/7, 1/9)", "equivalent_wavevectors": 4, "frequency_cm-1": 24, "speed_km_per_s": 3.3, "lifetime_ps": 3.7, "percent_of_heat": 0.8}], "heat_capacity_weighted_anharmonic_linewidth_percent_of_frequency": 4.2, "cubic_forces_at_classical_thermal_displacements_percent_of_harmonic": 17, "four_phonon_percent_of_heat_carrying_phonons_scattering": 25, "tunnelling_percent_of_conductivity": 25}, "ground_state": {"method": "r²SCAN", "program": "dft", "energy_above_hull_meV_per_atom": 0, "magnetic_order": "antiferromagnetic"}, "notes_on_the_results": {"notes": ["The direction of the lowest principal value lies along the normal to a and b.", "The conductivity would be 35% higher without four-phonon scattering, and 1% lower in the relaxation-time approximation.", "Our own correction for the longest sound waves, which phono3py's mesh samples poorly, gives 5% of the conductivity.", "The grains' walls are taken to scatter every phonon. The conductivity in grains includes 0.19 W/(m K) of tunnelling, which was calculated again with the walls' scattering added to the modes' widths. The values by axis within one grain include tunnelling.", "Tunnelling isn't calculated again for the mean values without four-phonon scattering and with one isotope of each element, but is held at 0.19 W/(m K).", "By the fitted force constants, the lowest optical mode at Γ is 28 cm⁻¹, with 69% of its kinetic energy on S (28% on S4 and 20% on S1) and 29% on K; and the lowest mode of the waves that double the cell, at q = (1, 0, 1/2), is 19 cm⁻¹, with 60% of its kinetic energy on K and 32% on S (15% on S4). Under 40 cm⁻¹ the fit can be off by tens of cm⁻¹, and can hide a weak instability. A mode can be low because its atoms are heavy, so these shares needn't show which atom is held most loosely.", "At 300 K its phonons are strongly damped. Heat then also shifts their frequencies, which is left out, and can change the value by a third or more.", "In its harmonic spectrum, by frozen waves, a mode at Γ or on the zone's boundary is too soft, beside the calculation's noise, to be sure of its frequency or that it's real.", "The remaining notes are on the crystal's structure and ground state.", "Without a U, the gap in r²SCAN of a compound with moments on an open d shell can be several times too narrow."]}, "run_times": {"this_property": ["Drawing of randomly displaced supercells: 1 s on 4 vCPUs (AMD EPYC).", "r²SCAN single point, 74 runs (spin-polarised): from 13 s (66 atoms, 4 k-points) to 95 s (110 atoms, 9 k-points) on 16 vCPUs (AMD EPYC), summing to 43 min.", "PBEsol+U single point (22 atoms, 20 k-points, spin-polarised): 20 s on 4 vCPUs (AMD EPYC).", "PBEsol+U single point (22 atoms, 84 k-points, spin-polarised): 14 s on 16 vCPUs (AMD EPYC).", "PBEsol+U relaxation (22 atoms, 20 k-points, spin-polarised, 7 steps): 17 s on 16 vCPUs (AMD EPYC).", "PBEsol+U single point with band energies, 2 runs (22 atoms, 84 k-points, spin-polarised): 29 s (bands at 35 k-points) and 47 s (bands at 75 k-points) on 16 vCPUs (AMD EPYC).", "PBEsol+U DFPT permittivity and Born charges with their ground state (22 atoms, 36 k-points, further k-points of its own for the field's response, spin-polarised): 66 s on 16 vCPUs (AMD EPYC).", "phono3py and FourPhonon, phonon Boltzmann transport with three-phonon scattering and randomly sampled four-phonon processes, after a fit of force constants to given forces (11 atoms, 882 three-phonon q-points): 7.0 min on 16 vCPUs (Intel Xeon).", "Together these used 14 vCPU-hours."]}}